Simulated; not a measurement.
{"formula": "Cu2AgAu2Zn2", "space_group": "C2/m", "property": "Bader charges", "method": {"name": "r²SCAN, with Bader's analysis of the density", "program": "our DFT code", "known_error": "In our tests on over 100 crystals, our DFT code's and VASP's mean charges of an element differed by 0.01 e in the median, and by about 0.3 e at most, in perchlorates, where our DFT code's match a calculation with all the electrons."}, "notes": ["A Bader charge is not an oxidation state: in a salt it's usually smaller, and in an alloy it also counts how the atoms share the space.", "Our own script averages the atoms' charges, and gives any maximum of the density on a bond between two like atoms of a non-metal or metalloid to those atoms.", "Electrons between the atoms, as in an electride, count as an atom's unless the density has a maximum there.", "The values leave out spin–orbit coupling."], "values": {"mean_charges_e": {"Cu": 0.09, "Ag": 0.06, "Au": -0.54, "Zn": 0.42}, "mean_basin_volumes_Å3": {"Cu": 12.2, "Ag": 15.8, "Au": 19.5, "Zn": 12.1}}, "structure": {"cell": {"a": 8.76, "b": 3.78, "c": 6.296, "beta": 96.86}, "sites": [["Cu", "4i", 0.1313, 0, 0.4302], ["Ag", "2a", 0, 0, 0], ["Au", "4i", 0.2814, 0, 0.8238], ["Zn", "4i", 0.425, 0, 0.3046]], "relaxed_in": "r²SCAN", "starting_structure": "a calculated one from the Alexandria database"}, "ground_state": {"method": "r²SCAN", "program": "our DFT code", "energy_above_hull_meV_per_atom": 41, "magnetic_order": "none"}, "run_times": {"this_property": ["Our DFT code, r²SCAN single point with Bader charges (7 atoms, 864 k-points): 40 s on 4 vCPUs (AMD EPYC)."]}}